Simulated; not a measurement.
{"property": "core-level binding energies and their shifts (XPS)", "molecule": "ReO3Me", "molecule_name": "methyltrioxorhenium", "structure_from": "One conformer of a single free molecule, which r²SCAN+rVV10 in our DFT code relaxed from the learned potential OrbMol's. Some such vapours are largely dimers, and some of these compounds may never have been made.", "definition": "A binding energy is the energy that takes one electron out of that atom's core shell, with the other electrons relaxed and the nuclei held, as in the main line of an X-ray photoelectron spectrum (XPS). It counts from the vacuum level. A shift is this line less the other, so that a positive one is a higher binding energy. Its initial-state part is the change in the depth of the shell's Kohn–Sham level without a hole, and its final-state part is the rest, which is negative where the hole is better screened. Satellites, multiplets and vibrations are left out.", "method": "Plane-wave PAW DFT in VASP 6.6.1, in r²SCAN, HSE06, RPBE and PBEsol, all on that one structure, with a cutoff of 450 eV, real-space projectors, Gaussian smearing of 0.05 eV and a cube 14 Å wide, with the Coulomb kernel cut off. The PAW files are Re, O, C and H. Each energy is the difference of two self-consistent total energies, with and without the hole (ΔSCF). The hole is spherical and has no spin, and the rest of the core is frozen. The runs have no spin. The electron leaves the molecule. With a hole the bands' fillings are held, with few or no empty bands, so VASP's warnings of too few bands and of their order are expected. The energy is minimised until a step gains under 3 meV, or for at most 40 steps (twice, if those still gain over 30), in PBEsol from the ground state's orbitals, and then in each other functional from the last one's. That aims at the state which grows out of the ground state, though where the hole pulls an empty level down, electrons can drift into it. Charges are Bader's, from critic2, and count the hole's own. They're only a rough guide to a shift, since a hole makes its atom's basin swell, and the border between two atoms of one element moves easily.", "scale": "The calculation gives only differences, so each functional is made to match one measured line of each element, which no shift depends on: Re 4f7/2 at 40.46 eV from the Fermi level in rhenium (as given by NIST Technical Note 1289), with HSE06 made to match r²SCAN on ReO3Me gas instead; O 1s at 539.9 eV in H2O gas (as given by Ozaki et al., 2016); C 1s at 290.84 eV in CH4 gas (as given by Wang and Chong, 2025). ", "known_errors": "Our lab check was on free molecules. r²SCAN missed 90 measured shifts between two gases or two atoms of one by 0.14 eV on average, or 7% of their mean size (HSE06 by 0.16 eV, RPBE by 0.21 eV and PBEsol by 0.17 eV), and by 0.8 at most, and had the right sign in 86 of the 86 of 0.2 eV or more. That met our own marks. It didn't cover all of this molecule's elements. A transition metal's own line in a compound is less sure: r²SCAN missed 6 measured shifts of Ti, Cr, Fe and Co between gases by 0.45 eV on average, or 18% (HSE06 by 0.30 eV). The scale of Re is set in a metallic crystal, and carries over to other materials less well. On such scales r²SCAN's binding energies of gases were off from measurements by -0.1 to +0.1 eV for Sn, -1.2 to -0.3 eV for Ti, -1.1 to -0.3 eV for Cr, +0.3 to +0.4 eV for Fe and +0.2 to +0.9 eV for Co (at most 0.3%), and no other element was tested. A distance between such a line and another element's has that error too, and shifts between like compounds should be surer. On the molecules by which we chose the PAW files, r²SCAN's shifts differed on average from those of all-electron PySCF, whose whole core relaxes, by 0.03 eV for O (2%; 8 molecules; 0.05 eV in the final-state part alone) and 0.05 eV for C (1%; 10 molecules; 0.03 eV in the final-state part alone). No all-electron calculation has tested the frozen core of Re. A line also depends on its structure: bonds 0.02 Å shorter moved one molecule's Hf 4f by 0.22 eV.", "second_code": "PySCF repeated the shifts on the same structures, also with a spherical hole that has no spin, but always in the line's own shell, and with the whole core relaxed. Its r²SCAN has all electrons, scalar relativity (X2C), and Dyall's triple-zeta basis, with its core functions on the hole's atom. That missed 84 of our check's measured shifts by 0.14 eV on average, or 7%, where VASP's r²SCAN missed them by 0.13.", "lines": [{"line": "Re 4f7/2", "atom": "Re1", "which_is": "Re bonded to 3 O and C", "atoms_like_it_with_itself": 1, "bond_lengths_ang": {"O": [1.7, 1.7, 1.7], "C": [2.07]}, "binding_energy_eV": {"r²SCAN": 52.9, "HSE06": 52.9, "RPBE": 52.32, "PBEsol": 52.36}, "in_r²SCAN": {"bader_charge_without_and_with_the_hole_e": [2.36, 1.96]}}, {"line": "O 1s", "atom": "O2", "which_is": "O bonded to Re", "atoms_like_it_with_itself": 3, "bond_lengths_ang": {"Re": [1.7]}, "binding_energy_eV": {"r²SCAN": 538.25, "HSE06": 538.31, "RPBE": 538.12, "PBEsol": 538.37}, "shifts": [{"from": "free H2O's O bonded to 2 H", "eV": {"r²SCAN": -1.65, "HSE06": -1.59, "RPBE": -1.78, "PBEsol": -1.53}, "initial-state_part_in_r²SCAN_eV": 1.28, "final-state_part_in_r²SCAN_eV": -2.93}], "that_shift_in_PySCF": {"eV": {"r²SCAN": -1.66}}, "in_r²SCAN": {"bader_charge_without_and_with_the_hole_e": [-0.73, -0.42]}}, {"line": "C 1s", "atom": "C3", "which_is": "C bonded to 3 H and Re", "atoms_like_it_with_itself": 1, "bond_lengths_ang": {"H": [1.09, 1.09, 1.09], "Re": [2.07]}, "binding_energy_eV": {"r²SCAN": 291.54, "HSE06": 291.63, "RPBE": 291.43, "PBEsol": 291.58}, "shifts": [{"from": "free CH4's C bonded to 4 H", "eV": {"r²SCAN": 0.7, "HSE06": 0.79, "RPBE": 0.59, "PBEsol": 0.74}, "initial-state_part_in_r²SCAN_eV": 1.75, "final-state_part_in_r²SCAN_eV": -1.05}], "that_shift_in_PySCF": {"eV": {"r²SCAN": 0.66}}, "in_r²SCAN": {"bader_charge_without_and_with_the_hole_e": [-0.37, -1.17]}}], "agreement_of_the_functionals": {"shifts_whose_sign_they_agree_on": 2, "shifts_whose_sign_they_disagree_on": 0, "their_mean_span": "0.22 eV, or 19% of the shifts' mean size"}, "structure": {"about": "In Å. The atoms with lines are numbered.", "atoms": ["Re1 0.00 0.00 0.00", "O2 -1.03 -0.07 -1.35", "C3 1.05 -1.78 0.02", "O 1.15 1.24 -0.13", "O -0.86 0.06 1.47", "H 1.73 -1.78 0.87", "H 1.63 -1.86 -0.91", "H 0.35 -2.61 0.09"]}, "run_times": ["a molecule's ground state and core hole in PySCF, in r²SCAN, 3 runs (8 atoms): 129 to 196 s each on 16 vCPUs (AMD EPYC, Intel Xeon)."]}